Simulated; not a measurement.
{"formula": "Ca4Rh", "space_group": "I4_1/amd", "property": "relaxed structure and formation energy", "method": {"name": "r²SCAN", "program": "dft", "known_error": "On alloys and other crystals with few anions or none in our tests, it missed measured formation enthalpies by 0.05 eV per atom and volumes by 1.5% on average. Its competing phases and elements may have used any of our builds. Put on one zero, their energies agreed within 0.13 meV per atom in nine of ten, but about one magnetic run in fifty ended in another state."}, "notes": ["A learned potential took the relaxation's first steps, and DFT finished it. No distortion of lower symmetry was looked for, except any that an order of spins or orbitals brings, so the crystal may be unstable against one.", "The hull is built from a list of measured and predicted phases of these elements, in the same method. Most of those were relaxed by a learned potential and then loosely by DFT, which in a few left the potential's cell as it was.", "In our tests the cohesive energies of 22 transition metals missed by 0.4 eV per atom on average, and a compound carries its elements' errors in proportion.", "The states at the Fermi level are averaged over about 0.1 eV.", "The formation energy is relative to fcc Ca and fcc Rh."], "structure": {"origin_choice": 2, "cell": {"a": 9.059, "c": 8.287}, "sites": [["Ca", "16h", 0, 0.0503, 0.1948], ["Rh", "4a", 0, 0.75, 0.125]], "relaxed_in": "r²SCAN", "before_relaxation": {"source": "a calculated one, made by putting other elements into a structure from the Materials Project or the Crystallography Open Database and relaxing it with the learned potential PET-OMat", "space_group": "I4_1/amd", "origin_choice": 2, "cell": {"a": 9.038, "c": 8.358}, "sites": [["Ca", "16h", 0, 0.0529, 0.1939], ["Rh", "4a", 0, 0.75, 0.125]]}}, "values": {"formation_energy_eV_per_atom": -0.248, "energy_above_hull_meV_per_atom": 3, "cohesive_energy_eV_per_atom": 3.0, "band_gap_eV": 0.0, "states_at_fermi_level_per_eV_per_atom": 0.54, "unenhanced_sommerfeld_coefficient_mJ_per_K2_per_mol_of_atoms": 1.27, "density_g_per_cm3": 2.57, "volume_Å3_per_atom": 34.01, "magnetic_order": "none", "dimensions_of_bonding": 3, "is_polar": false, "nearest_neighbours_Å": {"Ca–Rh": 2.78}, "neighbours": {"Ca": "2 Rh at 2.78 and 3.21 Å and 1 Ca at 3.36 Å", "Rh": "8 Ca (4 at 2.78 and 4 at 3.21 Å)"}, "lowest_mixture_of_other_formulas": [{"formula": "Ca5Rh", "space_group": "Pnma", "share_of_atoms": 0.6, "formation_energy_eV_per_atom": -0.215, "structure_is_from": "the Materials Project"}, {"formula": "Ca3Rh", "space_group": "Pnma", "share_of_atoms": 0.4, "formation_energy_eV_per_atom": -0.305, "structure_is_by_analogy": true}], "energy_above_that_mixture_meV_per_atom": 3}, "notes_on_the_results": {"notes": ["Another structure of this formula, one from Alexandria in space group Cmce, lies 26 meV per atom above the crystal.", "No moments survive from a start with parallel spins. The first, coarse run had moments, which died in the relaxation."]}, "run_times": {"relaxation_and_ground_state": ["The learned potential PET-MAD, first guess at the structure, which DFT may not use (10 atoms): 15 s on 4 vCPUs (AMD EPYC).", "r²SCAN single point, 4 runs (10 atoms): from 10 s (5×5×5 k-mesh, light settings) to 16 s (256 k-points) on 4 vCPUs (AMD EPYC), summing to 56 s.", "r²SCAN relaxation (10 atoms, 5×5×5 k-mesh, spin-polarised, 4 steps): 17 s on 16 vCPUs (AMD EPYC).", "r²SCAN single point with band energies (10 atoms, 5×5×5 k-mesh, bands at 95 k-points): 13 s on 16 vCPUs (AMD EPYC).", "Together these used 13 vCPU-minutes."]}}